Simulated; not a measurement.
{"formula": "Mo2C", "space_group": "Pbcn", "property": "relaxed structure and ground state", "method": {"name": "LAK", "program": "VASP 6.6.1", "in_general": "The crystal is relaxed with density functional theory in VASP, a plane-wave PAW code, using LAK, a meta-GGA functional, with spin. DFT starts from a learned potential's guess (PET-MAD or PET-OMat) where that lies near the starting structure, and from the starting structure too where the guess goes far. A few collinear magnetic orders are tried wherever a moment survives, and the relaxation keeps the starting symmetry unless such an order lowers it. All this is at 0 K, for perfectly ordered crystals, without zero-point energy, spin–orbit coupling, a Hubbard U or long-range dispersion forces. VASP gives the energies, forces and stresses, and our own optimiser moves the atoms and the cell, with the stress corrected for the finite cutoff."}, "structure": {"cell": {"a": 4.76, "b": 6.106, "c": 5.25}, "sites": [["Mo", "8d", 0.2461, 0.122, 0.0792], ["C", "4c", 0, 0.3777, 0.25]], "relaxed_in": "LAK", "starting_structure": "a calculated one from the Materials Project", "before_relaxation": {"space_group": "Pbcn", "cell": {"a": 4.729, "b": 6.053, "c": 5.21}, "sites": [["Mo", "8d", 0.2455, 0.122, 0.0795], ["C", "4c", 0, 0.3775, 0.25]]}}, "values": {"volume_Å3_per_atom": 12.72, "density_g_per_cm3": 8.88, "formation_energy_eV_per_atom": -0.073, "band_gap_eV": 0.0, "magnetic_order": "none"}, "notes_on_the_results": {"notes": ["Relaxed Mo₂C: space group Pbcn, 12 atoms in the primitive cell, 12.72 Å³ per atom, 8.88 g/cm³", "Neighbours: Mo has 3 C (1 at 2.11, 1 at 2.12 and 1 at 2.15 Å) and 12 Mo at 2.90 to 3.06 Å. C has 6 Mo (2 at 2.11, 2 at 2.12 and 2 at 2.15 Å) [CMo₆ octahedron].", "Formation energy: −0.073 eV per atom, from bcc Mo (space group Im-3m) and graphite (space group P6_3/mmc).", "Magnetism: no moments. No lower state came from starting with parallel spins.", "Band gap (LAK): none, so it is a metal. The density of states at the Fermi level, averaged over about 0.1 eV, is 0.52 per eV per atom."]}, "run_times": {"this_calculation": ["VASP, LAK single point, 3 runs (12 atoms, light settings): from 2.6 min (160 k-points) to 5.9 min (160 k-points, spin-polarised) on 4 vCPUs (Intel Xeon), summing to 11 min.", "VASP, LAK single point (12 atoms, 300 k-points): 2.7 min on 16 vCPUs (AMD EPYC).", "The learned potential PET-OMat, finite-difference Hessian to precondition DFT's relaxation, 2 runs (12 atoms): 8 to 11 s each on 4 vCPUs (Intel Xeon).", "VASP, LAK relaxation, 2 runs (12 atoms): 6.4 min (300 k-points, 3 steps) and 7.3 min (150 k-points, 4 steps) on 16 vCPUs (AMD EPYC).", "VASP, LAK single point with band energies (12 atoms, 300 k-points, bands at 148 k-points): 6.6 min on 16 vCPUs (AMD EPYC).", "Together these used 6.9 vCPU-hours."]}}